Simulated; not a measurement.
{"formula": "La3GaSe6", "space_group": "Cmc2_1", "property": "band gap", "method": {"name": "HSE06, without phonons or spin–orbit coupling, but for the values that name the coupling", "program": "dft", "known_error": "In our tests on 150 semiconductors to which it gave 1 to 4 eV, HSE06 missed the measured gap by 0.3 eV on average, and was up to about 1 eV too narrow in ionic ones."}, "notes": ["Coordinates of k are in the reciprocal axes of the conventional cell."], "values": {"band_gap_eV": 2.52, "gap_type": "direct", "valence_top_at": "zone-boundary point k = (0, 1, 0)", "conduction_bottom_at": "zone-boundary point k = (0, 1, 0)", "least_direct_gap_eV": 2.52, "band_gap_with_spin_orbit_eV": 2.49}, "structure": {"cell": {"a": 11.634, "b": 14.393, "c": 6.98}, "sites": [["La", "4a", 0, 0.102, 0], ["La", "8b", 0.184, 0.4004, 0.0861], ["Ga", "4a", 0, 0.3017, 0.6293], ["Se", "4a", 0, 0.282, 0.2876], ["Se", "4a", 0, 0.459, 0.7649], ["Se", "8b", 0.1611, 0.0278, 0.2933], ["Se", "8b", 0.1643, 0.2379, 0.794]], "relaxed_in": "r²SCAN+rVV10", "starting_structure": "a calculated one from the Open Quantum Materials Database"}, "ground_state": {"method": "r²SCAN+rVV10", "program": "dft", "energy_above_hull_meV_per_atom": 20, "band_gap_eV": 2.07, "magnetic_order": "none"}, "notes_on_the_results": {"notes": ["The gap with spin–orbit coupling is HSE06's, less the 0.03 eV that the coupling takes from the gap in r²SCAN on this structure."]}, "run_times": {"this_property": ["HSE06 single point with band energies (20 atoms, 16 k-points, bands at 2 k-points): 21 s on 32 vCPUs (AMD EPYC).", "r²SCAN single point, 2 runs (20 atoms): 21 s (16 k-points) and 46 s (64 k-points) on 4 vCPUs (AMD EPYC).", "r²SCAN single point with band energies, 2 runs (20 atoms, 16 k-points): 19 s (bands at 33 k-points) and 33 s (bands at 46 k-points) on 16 vCPUs (AMD EPYC).", "r²SCAN+SOC single point with band energies (20 atoms, 16 k-points, with a search for the band edges over many further k-points): 3.4 min on 16 vCPUs (AMD EPYC).", "Together these used 84 vCPU-minutes.", "Of these, the runs added for a study of the band edges with spin–orbit coupling (methods run: r²SCAN, r²SCAN+SOC) used 73 vCPU-minutes.", "A calculation may also rest on runs that weren't added for it."]}}